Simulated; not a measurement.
{"formula": "C14H18N4O12Zn", "space_group": "P-1", "property": "Bader charges", "method": {"name": "r²SCAN+rVV10, with Bader's analysis of the density", "program": "our DFT code", "known_error": "In our tests on over 100 crystals, our DFT code's and VASP's mean charges of an element differed by 0.01 e in the median, and by about 0.3 e at most, in perchlorates, where our DFT code's match a calculation with all the electrons."}, "notes": ["Sites are numbered by element in the order of the structure's list, and are given only where an element's atoms differ by 0.05 e or more.", "A Bader charge is not an oxidation state: in a salt it's usually smaller, and in an alloy it also counts how the atoms share the space.", "Our own script averages the atoms' charges, and gives any maximum of the density on a bond between two like atoms of a non-metal or metalloid to those atoms.", "The remaining notes are on the crystal's structure and ground state.", "In a crystal of molecules, the gap in r²SCAN+rVV10 was typically 35 to 45% narrower than by G₀W₀ in our tests."], "values": {"mean_charges_e": {"N": -0.69, "H": 0.35, "Zn": 1.38, "C": 0.71, "O": -1.23}, "charges_of_unlike_sites_e": {"N1": -0.75, "N2": -0.62, "H1": 0.15, "H2": 0.63, "H3": 0.08, "H4": 0.64, "H5": 0.18, "H6": 0.1, "H7": 0.08, "H8": 0.63, "H9": 0.62, "C1": 0.0, "C2": 0.01, "C3": 0.52, "C4": 0.57, "C5": 0.37, "C6": 1.8, "C7": 1.71, "O1": -1.26, "O2": -1.25, "O3": -1.26, "O4": -1.23, "O5": -1.26, "O6": -1.15}, "mean_basin_volumes_Å3": {"N": 12.4, "H": 3.9, "Zn": 9.1, "C": 7.9, "O": 16.0}}, "structure": {"cell": {"a": 6.371, "b": 8.168, "c": 9.183, "alpha": 102.51, "beta": 107.51, "gamma": 95.91}, "sites": [["N", "2i", 0.06, 0.2591, 0.1124], ["N", "2i", 0.2565, 0.3486, 0.2059], ["H", "2i", 0.1031, 0.7305, 0.2977], ["H", "2i", 0.1421, 0.9556, 0.7564], ["H", "2i", 0.144, 0.1859, 0.4955], ["H", "2i", 0.2473, 0.139, 0.8567], ["H", "2i", 0.272, 0.4489, 0.8818], ["H", "2i", 0.2739, 0.0061, 0.5309], ["H", "2i", 0.2873, 0.089, 0.3686], ["H", "2i", 0.3341, 0.6996, 0.6714], ["H", "2i", 0.4529, 0.8841, 0.7686], ["Zn", "1a", 0, 0, 0], ["C", "2i", 0.0849, 0.5958, 0.2439], ["C", "2i", 0.1195, 0.5009, 0.8536], ["C", "2i", 0.1238, 0.6716, 0.92], ["C", "2i", 0.2699, 0.514, 0.2682], ["C", "2i", 0.2824, 0.1204, 0.4887], ["C", "2i", 0.3352, 0.7901, 0.0352], ["C", "2i", 0.4982, 0.3941, 0.6323], ["O", "2i", 0.1015, 0.0588, 0.8105], ["O", "2i", 0.3097, 0.8167, 0.6959], ["O", "2i", 0.3165, 0.9416, 0.0918], ["O", "2i", 0.3386, 0.4652, 0.5977], ["O", "2i", 0.492, 0.2724, 0.9339], ["O", "2i", 0.4929, 0.2285, 0.5896]], "relaxed_in": "r²SCAN+rVV10", "starting_structure": "a measured one from the Crystallography Open Database"}, "ground_state": {"method": "r²SCAN+rVV10", "program": "our DFT code", "energy_above_hull_meV_per_atom": 227, "magnetic_order": "none"}, "notes_on_the_results": {"notes": ["The remaining notes are on the crystal's structure and ground state.", "Its volume ends 7% smaller and its cell's c ends 6% shorter than in the measured structure from which it began. The calculation leaves out thermal and zero-point expansion."]}, "run_times": {"this_property": ["Our DFT code, r²SCAN+rVV10 single point with Bader charges (49 atoms, 96 k-points): 40 s on 16 vCPUs (AMD EPYC)."]}}